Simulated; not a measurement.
{"formula": "Ti5NiRh4", "space_group": "P4/mmm", "property": "plasma frequency and Fermi velocity", "method": {"name": "r²SCAN", "program": "The DFT code and BoltzTraP2 26.3.1", "known_error": "In our tests on 28 metals, its plasma frequencies missed the measured ones by 13% in the median and were mostly too high, most of all in the magnets Fe and FeSn, at 1.7 and 2.6 times the measured."}, "notes": ["BoltzTraP2 interpolated the bands from 3553 irreducible k-points. The sums over the Fermi surface are at 300 K, without spin–orbit coupling. The plasma frequency is Drude's, unscreened. All electrons are taken to have one mean free path λ, which isn't calculated. Correlations that make electrons heavier are left out.", "These are the figures of the magnetic order that is given, and can change much with that order.", "The remaining notes are on the crystal's structure and ground state.", "r²SCAN can give a metal moments that are too large, or that the real one lacks, and can choose the wrong order."], "caution": "The crystal's structure or ground state is in some doubt; see the notes after the results.", "structure": {"cell": {"a": 3.139, "c": 14.699}, "sites": [["Ti", "1a", 0, 0, 0], ["Ti", "2g", 0, 0, 0.2031], ["Ti", "2g", 0, 0, 0.4052], ["Ni", "1d", 0.5, 0.5, 0.5], ["Rh", "2h", 0.5, 0.5, 0.1011], ["Rh", "2h", 0.5, 0.5, 0.3045]], "relaxed_in": "r²SCAN", "starting_structure": "a calculated one from the Alexandria database"}, "values": {"plasma_frequency_eV": 4.56, "rms_fermi_velocity_1e5_m_per_s": 3.29, "resistivity_times_mean_free_path_1e-16_ohm_m2": 8.29, "lowest_plasma_frequency_eV": 2.96, "highest_plasma_frequency_eV": 5.17, "resistivity_times_mean_free_path_along_best_axis_1e-16_ohm_m2": 6.42, "resistivity_times_mean_free_path_along_worst_axis_1e-16_ohm_m2": 19.9}, "ground_state": {"method": "r²SCAN", "program": "dft", "energy_above_hull_meV_per_atom": 50, "magnetic_order": "antiferromagnetic", "kind_of_order_is_decided_in_this_method": false}, "notes_on_the_results": {"notes": ["The plasma frequency is 5.17 eV in the ab plane and 2.96 along c, with a root mean square of 4.56. On their own k-mesh, these sums have 1.06 states per eV and atom at the Fermi level.", "The resistivity times λ is 6.42 × 10⁻¹⁶ Ω m² in the ab plane and 19.9 along c, with a harmonic mean of 8.29.", "The remaining notes are on the crystal's structure and ground state.", "Started from a learned potential's guess instead, DFT relaxes the crystal into another form, with space group P4/mmm and 14.47 Å³ per atom, which is 12 meV per atom lower, and which the energy above the hull doesn't count."]}, "run_times": {"this_property": ["r²SCAN single point with band energies, 33 runs (20 atoms, 324 k-points, spin-polarised): from 27 s (bands at 35 k-points) to 1.8 min (bands at 274 k-points) on 16 vCPUs (AMD EPYC), summing to 44 min.", "BoltzTraP2, band interpolation and Boltzmann transport, 5 runs (20 atoms, 36 bands): from 5 s (198 irreducible k-points) to 35 s (1,300 irreducible k-points) on 4 vCPUs (AMD EPYC), summing to 63 s.", "BoltzTraP2, band interpolation and Boltzmann transport (20 atoms, 36 bands, 3,553 irreducible k-points): 81 s on 32 vCPUs (AMD EPYC).", "Together these used 13 vCPU-hours."]}}